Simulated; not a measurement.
{"formula": "TaMnFeSi", "space_group": "F-43m", "property": "Mössbauer parameters", "of": {"nucleus": "57Fe"}, "method": {"name": "r²SCAN", "program": "dft", "known_error": "In our tests its isomer shifts missed 37 measured ones by 0.07 mm/s on average, and its splittings were typically a quarter off, but far more in FeSi, FeP and FeSe and where d orbitals are nearly degenerate."}, "notes": ["The parameters are for atoms at rest. Velocities are for the γ ray of 14.41 keV.", "The isomer shift is against α-iron, at room temperature, from the density at the nucleus by a straight line that is fitted to the measured shifts of 37 sites.", "The values leave out spin–orbit coupling.", "The remaining notes are on the crystal's structure and ground state.", "r²SCAN puts the magnetic metals Cr, Fe and Co too low in energy beside many of their compounds, so one that has been made can seem unstable, most of all where that element is among its competing phases.", "In an intermetallic compound, boride, carbide or silicide of a transition metal, the gap in r²SCAN can be too wide as well as too narrow."], "values": {"sites": {"Fe": {"isomer_shift_mm_per_s": 0.13, "quadrupole_splitting_mm_per_s": 0}}}, "structure": {"cell": {"a": 5.794}, "sites": [["Ta", "4a", 0, 0, 0], ["Mn", "4c", 0.25, 0.25, 0.25], ["Fe", "4d", 0.75, 0.75, 0.75], ["Si", "4b", 0.5, 0.5, 0.5]], "relaxed_in": "r²SCAN", "starting_structure": "a calculated one from the Open Quantum Materials Database"}, "ground_state": {"method": "r²SCAN", "program": "dft", "energy_above_hull_meV_per_atom": 126, "magnetic_order": "none"}, "notes_on_the_results": {"notes": ["By Löwdin's projections, Fe's d orbitals hold 7.06 electrons. These counts move charge from anions to cations, so they compare only between sites with like neighbours, and to about 0.03 electron."]}, "run_times": {"this_property": ["r²SCAN single point with electric field gradients (4 atoms, 9×9×9 k-mesh): 6 s on 4 vCPUs (AMD EPYC).", "r²SCAN single point (4 atoms, 9×9×9 k-mesh): 5 s on 4 vCPUs (AMD EPYC).", "Together these used 44 vCPU-seconds."]}}